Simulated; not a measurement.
{"material": "ZrO2 with Ce on 12.5% of the cation sites, as a (001) film at -2% biaxial strain", "series": ["ZrO2 with n Ce on cation sites, in a cell of 32 formula units, as a (001) film at -2% strain: the number n changes", "Fluorite oxides with 4 Ce on cation sites, in a cell of 32 formula units, as a (001) film at -2% strain: the host changes", "ZrO2 with 4 X on cation sites, in a cell of 32 formula units, as a (001) film at -2% strain: the element X changes", "ZrO2 with 4 Ce on cation sites, in a cell of 32 formula units, as a (001) film: the strain changes"], "method": "Plane-wave PAW DFT in our DFT code, with static nuclei, in a neutral periodic cell of 32 formula units, Zr28Ce4O64. Structures were searched with the learned potential PET-MAD, which also proposed the steps, and relaxed on r²SCAN+rVV10's forces at the k-point (¼, ¼, ¼). Values in r²SCAN, PBEsol and LDA are each relaxed again in that functional, on its own lattice, and HSE06's are single points on the r²SCAN+rVV10 structures. Energies, gaps and charges are taken on four k-points that include Γ, after a search for lower electronic states, which also tries spin in the main method, and in the others if the gap is narrow. A gap is between the last filled and the first empty level there, a defect's included. The smooth cutoff is centred at 570 eV, or 510 eV in HSE06. The film is a bulk cell with no surfaces, whose plane is held at this strain from the same composition's stress-free polar phase (positive is tensile). It can stretch and shear out of that plane. The polar phase's long axis is a, its polar and spacer layers alternate along b, and its polar axis is c. Space groups are those of the pure oxides. The starting state was tested for a plateau by relaxing its atoms further, towards 0.001 eV/Å, and then its cell if they moved, and any fall of over 0.5 meV per formula unit was kept. The reversed states and any minimum on a route weren't tested so. The cations are in one fixed quasi-random arrangement. Coordinations are Hoppe's effective ones, with their weighted bond lengths. The dopants' and vacancies' sites aren't searched again in the reversed state, so it can differ in energy. Uniform reversal is a climbing elastic band on which the rows of anions along c are held in step, as is the ions' net shift along a and b. The atoms are otherwise free. A barrier is its top over the starting state. That top wasn't tested for a second unstable direction, so a lower way may lie beside it. The polarisation is half the charge that a reversal moves along c, by Berry phases. Those phases, and the images' and the reversed state's energies, are at (¼, ¼, ¼). The steepest slope is the field along c at which the band's own path would run downhill throughout. Nothing is relaxed in a field, so it only estimates the intrinsic coercive field. Real films switch by nuclei and moving walls, at lower fields. The free path holds no atoms, and its barrier depends on the cell's size. It was searched with PET-MAD, on which its way between the saddles rests. The other methods have only the saddle that is highest in the main one.", "known_errors": ["The checks against measurements give mean differences, for r²SCAN+rVV10 unless another method is named. Our marks were set beforehand. A value's is in brackets, and changes between compositions or stresses have to be within 50% of their size, with 80% going the right way.", "The polarisation by the tetragonal route, against spontaneous ones inferred from Y-doped HfO2 films: 12% off on 3 values (mark 20%). This met our marks.", "That polarisation, against √3 times the remanent one of (111) HfO2 films with Ce, Y or Zr: 2.1 times as large on 5 values (mark 20%); the changes are 46% off; 2 of 2 go the right way. This missed our marks. A remanent value counts only the part of a film that is polar and switches.", "The steepest slope of a uniform reversal's energy against its polarisation, on the route where it's least, against the coercive fields along c of (111) HfO2 films with Ce, Y or Zr: 7.7 times as large on 5 values (mark 50%). This missed our marks. Films switch by nuclei and moving walls.", "Barriers have no measured values. Other dopants weren't checked, nor the effects of vacancies or strain.", "VASP's r²SCAN+rVV10 differs by 4% on 22 barriers (of 74 meV per formula unit on average).", "In undoped crystals, on 24 barriers (of 106 meV per formula unit on average), the differences from the RPA are 5% for r²SCAN+rVV10, 7% for r²SCAN, 5% for PBEsol, 9% for LDA and 12% for HSE06.", "The free path is searched twice, the second time harder, and the lower sound one is kept. ", "Our DFT code warns that the Berry phases' mesh is coarse, but 2×2×4 k-points changed 15 polarisations by 0.3% at most.", "Another quasi-random arrangement of the dopants changed 48 uniform barriers by 11% on average, and 37 meV per formula unit at most."], "starting_state": {"r²SCAN+rVV10": {"a_b_c_A": [5.2, 5.01, 5.216], "angles_deg": [89.6, 90.0, 90.0], "volume_per_cation_site_A3": 33.97, "by_element": {"Ce": {"coordination": 6.8, "bond_A": 2.259, "bader_charge_e": 2.41}, "Zr": {"coordination": 6.8, "bond_A": 2.135, "bader_charge_e": 2.69}, "O": {"bond_A": 2.145, "bader_charge_e": -1.32}}, "mean_anion_shifts_from_fluorite_A": {"tetragonal_along_a": 0.328, "polar_along_c": 0.274, "antipolar_along_c": 0.273}, "mean_stress_in_the_plane_GPa": -9.1}, "gap_eV": {"r²SCAN+rVV10": 2.39, "HSE06": 3.99}}, "uniform_reversal": {"by the tetragonal structure": {"motion": "The threefold oxygens go back through their fluorite sites, and the same layers end polar.", "barrier_meV_per_formula_unit": {"r²SCAN+rVV10": 25.6, "r²SCAN": 25.7, "PBEsol": 21.4, "LDA": 16.1, "HSE06": 22.9}, "polarisation_uC_per_cm2": {"r²SCAN+rVV10": 53.2, "r²SCAN": 51.9, "PBEsol": 53.0, "LDA": 52.7}, "steepest_slope_as_a_field_there_and_back_MV_per_cm": {"r²SCAN+rVV10": [7.4, 7.0], "r²SCAN": [7.3, 6.6], "PBEsol": [7.3, 7.0], "LDA": [10.3, 10.0]}, "reversed_state's_energy_meV_per_formula_unit": {"r²SCAN+rVV10": 4.5, "r²SCAN": 4.4, "PBEsol": 4.5, "LDA": 5.2}, "r²SCAN+rVV10": {"tetragonal_minimum": "yes", "note": "A structure on the way lies below both polar states, so they're only metastable against it.", "anions'_mean_travel_against_the_cations_A": 0.555, "effective_charge_of_an_anion_over_that_travel_e": -2.03, "images": {"charge_switched_uC_per_cm2": [0.0, 13.8, 22.6, 30.1, 40.1, 52.7, 65.4, 75.6, 83.5, 92.1, 99.4, 106.3], "energy_meV_per_formula_unit": [0.0, 5.5, 16.4, 23.5, 19.5, 5.6, -4.7, 6.0, 20.7, 25.4, 19.3, 9.4, 4.5], "largest_force_left_eV_per_A": 0.04}}, "top": {"r²SCAN+rVV10": {"a_b_c_A": [5.2, 5.01, 5.211], "angles_deg": [90.5, 90.0, 90.0], "volume_per_cation_site_A3": 33.94, "by_element": {"Ce": {"coordination": 7.2, "bond_A": 2.271, "bader_charge_e": 2.41}, "Zr": {"coordination": 6.6, "bond_A": 2.132, "bader_charge_e": 2.69}, "O": {"coordination": 3.3, "bond_A": 2.145, "bader_charge_e": -1.33}}, "mean_anion_shifts_from_fluorite_A": {"tetragonal_along_a": 0.277, "polar_along_c": -0.151, "antipolar_along_c": -0.123}, "mean_stress_in_the_plane_GPa": -9.3}, "gap_eV": {"r²SCAN+rVV10": 2.55, "HSE06": 4.07}}}, "with the layers changing roles": {"motion": "The spacer layers turn polar as the polar ones turn into spacers. Halfway is the Pbcn structure, or the tetragonal one where the antipolar shift vanishes.", "barrier_meV_per_formula_unit": {"r²SCAN+rVV10": 25.4, "r²SCAN": 25.6, "HSE06": 22.7}, "polarisation_uC_per_cm2": {"r²SCAN+rVV10": 53.0, "r²SCAN": 51.7, "PBEsol": 52.4, "LDA": 50.8}, "steepest_slope_as_a_field_there_and_back_MV_per_cm": {"r²SCAN+rVV10": [7.0, 6.1], "r²SCAN": [6.9, 5.8], "PBEsol": [6.3, 6.0], "LDA": [8.3, 8.6]}, "reversed_state's_energy_meV_per_formula_unit": {"r²SCAN+rVV10": 6.8, "r²SCAN": 6.6, "PBEsol": 6.4, "LDA": 6.6}, "antipolar_shift_near_halfway_A": {"r²SCAN+rVV10": 0.0, "r²SCAN": 0.0, "PBEsol": 0.0, "LDA": 0.0}, "r²SCAN+rVV10": {"anions'_mean_travel_against_the_cations_A": 0.553, "effective_charge_of_an_anion_over_that_travel_e": -2.03, "images": {"charge_switched_uC_per_cm2": [0.0, 11.2, 23.5, 32.9, 41.4, 49.1, 54.0, 58.1, 65.1, 73.8, 83.6, 94.6, 106.0], "energy_meV_per_formula_unit": [0.0, 11.9, 22.9, 16.4, 5.5, -1.2, -2.0, -0.7, 6.1, 18.3, 25.4, 17.0, 6.8], "largest_force_left_eV_per_A": 0.03}}, "top": {"r²SCAN+rVV10": {"a_b_c_A": [5.2, 5.01, 5.21], "angles_deg": [89.7, 90.0, 90.0], "volume_per_cation_site_A3": 33.94, "by_element": {"Ce": {"coordination": 7.1, "bond_A": 2.268, "bader_charge_e": 2.41}, "Zr": {"coordination": 6.6, "bond_A": 2.132, "bader_charge_e": 2.69}, "O": {"coordination": 3.3, "bond_A": 2.145, "bader_charge_e": -1.33}}, "mean_anion_shifts_from_fluorite_A": {"tetragonal_along_a": 0.279, "polar_along_c": -0.152, "antipolar_along_c": 0.121}, "mean_stress_in_the_plane_GPa": -9.3}, "gap_eV": {"r²SCAN+rVV10": 2.52, "HSE06": 4.08}}}, "across the cation planes": {"motion": "The threefold oxygens go on through a plane of cations, by the Pbcm structure. That moves charge the opposite way to the other two routes.", "barrier_meV_per_formula_unit": {"r²SCAN+rVV10": 118.6, "r²SCAN": 129.3, "PBEsol": 122.8, "HSE06": 147.2}, "polarisation_uC_per_cm2": {"r²SCAN+rVV10": 70.2, "r²SCAN": 70.8, "PBEsol": 71.0, "LDA": 73.1}, "steepest_slope_as_a_field_there_and_back_MV_per_cm": {"r²SCAN+rVV10": [13.9, 12.9], "r²SCAN": [13.8, 13.5], "PBEsol": [14.7, 13.9]}, "reversed_state's_energy_meV_per_formula_unit": {"r²SCAN+rVV10": -0.2, "r²SCAN": -0.1, "PBEsol": -0.1, "LDA": 0.0}, "no_field": "In LDA the band takes another way, or is too irregular for one.", "r²SCAN+rVV10": {"anions'_mean_travel_against_the_cations_A": 0.753, "effective_charge_of_an_anion_over_that_travel_e": -1.98, "images": {"charge_switched_uC_per_cm2": [0.0, 8.4, 19.0, 32.1, 47.2, 63.9, 86.3, 106.2, 121.2, 132.1, 140.4], "energy_meV_per_formula_unit": [0.0, 6.4, 28.8, 65.8, 104.1, 118.6, 109.2, 71.3, 30.3, -0.2], "largest_force_left_eV_per_A": 0.04}}, "top": {"r²SCAN+rVV10": {"a_b_c_A": [5.2, 5.01, 5.156], "angles_deg": [89.8, 90.0, 90.0], "volume_per_cation_site_A3": 33.59, "by_element": {"Ce": {"coordination": 6.5, "bond_A": 2.257, "bader_charge_e": 2.4}, "Zr": {"coordination": 6.2, "bond_A": 2.121, "bader_charge_e": 2.67}, "O": {"coordination": 3.1, "bond_A": 2.123, "bader_charge_e": -1.32}}, "mean_anion_shifts_from_fluorite_A": {"tetragonal_along_a": 0.388, "polar_along_c": 0.612, "antipolar_along_c": 0.617}, "mean_stress_in_the_plane_GPa": -5.9}, "gap_eV": {"r²SCAN+rVV10": 2.32, "HSE06": 3.92}}}}, "easiest_uniform_route": {"r²SCAN+rVV10": "with the layers changing roles or by the tetragonal structure (within 2 meV)", "r²SCAN": "with the layers changing roles or by the tetragonal structure (within 2 meV)", "HSE06": "with the layers changing roles or by the tetragonal structure (within 2 meV)"}, "lowest_free_path_found": {"search": "PET-MAD relaxed 14 paths, towards 3 reversed states. The one that was kept, by its r²SCAN+rVV10 top, began as the route with the layers changing roles, taken as a moving front. It has 2 high summits in PET-MAD, of which r²SCAN+rVV10 refined 1.", "barrier_meV_per_formula_unit": {"r²SCAN+rVV10": 19.4, "r²SCAN": 20.6, "PBEsol": 15.1, "LDA": 8.2, "HSE06": 18.3}, "r²SCAN+rVV10": {"barrier_eV_per_cell": 0.62, "barrier_over_the_lowest_uniform_one": 0.76, "rows_of_oxygen_at_the_top": {"under a fifth of the way": 8, "on their way": 8, "over four fifths of the way": 0}}, "top": {"r²SCAN+rVV10": {"a_b_c_A": [5.2, 5.01, 5.211], "angles_deg": [89.0, 89.9, 90.0], "volume_per_cation_site_A3": 33.94, "by_element": {"Ce": {"coordination": 7.4, "bond_A": 2.28, "bader_charge_e": 2.41}, "Zr": {"coordination": 6.6, "bond_A": 2.135, "bader_charge_e": 2.69}, "O": {"coordination": 3.3, "bond_A": 2.149, "bader_charge_e": -1.33}}, "mean_anion_shifts_from_fluorite_A": {"tetragonal_along_a": 0.271, "polar_along_c": 0.145, "antipolar_along_c": 0.118}, "mean_stress_in_the_plane_GPa": -8.8}, "gap_eV": {"r²SCAN+rVV10": 2.51, "HSE06": 4.05}}}, "changes": {"from": "ZrO2 with Ce on 12.5% of the cation sites, as a (001) film at 0% biaxial strain", "the barrier to uniform reversal by the tetragonal structure, in meV per formula unit": {"r²SCAN+rVV10": 0.0, "r²SCAN": 0.0, "PBEsol": -2.2, "HSE06": -2.6, "methods_agree_on_the_sign": "too close to tell"}, "the barrier to uniform reversal with the layers changing roles, in meV per formula unit": {"r²SCAN+rVV10": -0.4, "r²SCAN": 0.1, "HSE06": -2.3, "methods_agree_on_the_sign": "too close to tell"}, "the barrier to uniform reversal across the cation planes, in meV per formula unit": {"r²SCAN+rVV10": -13.3, "r²SCAN": -15.9, "PBEsol": -15.1, "HSE06": -18.8, "methods_agree_on_the_sign": "yes among these, but there is no value in LDA"}, "the barrier on the lowest free path found, in meV per formula unit": {"r²SCAN+rVV10": -3.3, "r²SCAN": -2.5, "PBEsol": -5.6, "LDA": -7.4, "HSE06": -4.7, "methods_agree_on_the_sign": "yes"}, "the polarisation that reverses by the tetragonal structure, in μC/cm²": {"r²SCAN+rVV10": 5.6, "r²SCAN": 6.3, "PBEsol": 5.1, "methods_agree_on_the_sign": "yes"}, "the polarisation that reverses across the cation planes, in μC/cm²": {"r²SCAN+rVV10": -0.7, "r²SCAN": -1.4, "PBEsol": -0.2, "LDA": 1.3, "methods_agree_on_the_sign": "no"}}, "r²SCAN+rVV10_structure_at_the_top_with_the_layers_changing_roles": {"cell_A": [[10.401, 0.0, 0.0], [0.0, 10.02, 0.0], [-0.004, 0.063, 10.42]], "fractional_positions": {"Ce": "0.0028 0.9988 0.0223; 0.2428 0.5013 0.2689; 0.5050 0.4999 0.5207; 0.4948 0.7533 0.7754", "Zr": "0.0099 0.9996 0.5287; 0.9886 0.2595 0.2825; 0.9920 0.2609 0.7773; 0.0048 0.4984 0.0243; 0.0102 0.4975 0.5302; 0.9868 0.7590 0.2806; 0.9918 0.7497 0.7726; 0.2397 0.9961 0.2793; 0.2411 0.9948 0.7772; 0.2597 0.2530 0.0214; 0.2585 0.2533 0.5262; 0.2414 0.4980 0.7773; 0.2622 0.7620 0.0301; 0.2537 0.7577 0.5289; 0.5125 0.9953 0.0286; 0.5085 0.0014 0.5246; 0.4921 0.2487 0.2724; 0.4915 0.2560 0.7777; 0.5089 0.4929 0.0314; 0.4916 0.7626 0.2791; 0.7440 0.0003 0.2782; 0.7424 0.9983 0.7777; 0.7588 0.2565 0.0316; 0.7616 0.2602 0.5314; 0.7444 0.4987 0.2778; 0.7395 0.4936 0.7822; 0.7574 0.7487 0.0277; 0.7607 0.7618 0.5283", "O": "0.1680 0.1104 0.1260; 0.0824 0.1085 0.3721; 0.1704 0.1037 0.6187; 0.0926 0.1117 0.8638; 0.1031 0.3627 0.1459; 0.1348 0.3634 0.4057; 0.1086 0.3660 0.6512; 0.1424 0.3647 0.8991; 0.1581 0.6092 0.1078; 0.0876 0.6190 0.3836; 0.1560 0.6126 0.6293; 0.0792 0.5993 0.8654; 0.1141 0.8590 0.1557; 0.1406 0.8697 0.4025; 0.1069 0.8665 0.6497; 0.1413 0.8585 0.8951; 0.4154 0.1406 0.1225; 0.3352 0.1394 0.3763; 0.4210 0.1476 0.6219; 0.3350 0.1475 0.8691; 0.3625 0.3796 0.1392; 0.3896 0.3753 0.3925; 0.3532 0.3814 0.6509; 0.3947 0.3902 0.8954; 0.4112 0.6406 0.1309; 0.3471 0.6456 0.3859; 0.3928 0.6388 0.6324; 0.3310 0.6418 0.8827; 0.3615 0.8873 0.1553; 0.3916 0.8882 0.4017; 0.3566 0.8914 0.6461; 0.3848 0.8949 0.9074; 0.6629 0.1080 0.1262; 0.5849 0.1058 0.3714; 0.6699 0.1127 0.6249; 0.5854 0.1070 0.8733; 0.6092 0.3626 0.1508; 0.6449 0.3627 0.3969; 0.6152 0.3656 0.6561; 0.6415 0.3617 0.9029; 0.6654 0.6030 0.1233; 0.5941 0.6129 0.3649; 0.6589 0.6226 0.6386; 0.5934 0.6050 0.8874; 0.6081 0.8618 0.1474; 0.6430 0.8661 0.3964; 0.6135 0.8759 0.6430; 0.6455 0.8696 0.9036; 0.9051 0.1450 0.1384; 0.8326 0.1482 0.3789; 0.9205 0.1515 0.6241; 0.8407 0.1376 0.8826; 0.8567 0.3890 0.1481; 0.8914 0.3935 0.3998; 0.8607 0.3937 0.6511; 0.8894 0.3820 0.9001; 0.9140 0.6421 0.1305; 0.8351 0.6481 0.3766; 0.9098 0.6474 0.6218; 0.8390 0.6352 0.8812; 0.8529 0.8809 0.1529; 0.8918 0.8922 0.3997; 0.8595 0.8939 0.6458; 0.8867 0.8769 0.8903"}}, "notes_on_the_results": {"doubts": ["In LDA the band across the cation planes settled on another way than in r²SCAN+rVV10, so its top (125.3 meV per formula unit) isn't counted as this route's barrier."]}, "run_times": ["tighter r²SCAN+rVV10 relaxations of the phases in our DFT code, 6 runs (96 atoms): 51 to 80 s each on 8 vCPUs (AMD EPYC, AMD EPYC 9755).", "one route's r²SCAN+rVV10 relaxations and elastic bands in our DFT code, with starts and steps from PET-MAD, 3 runs (96 atoms): 753 to 880 s each on 8 vCPUs (AMD EPYC 9755).", "a search for paths with PET-MAD, and its r²SCAN+rVV10 saddles in our DFT code, 2 runs (96 atoms): 970 to 1,872 s each on 16 vCPUs (AMD EPYC 9755, Intel Xeon 6975P-C).", "r²SCAN+rVV10 single points in our DFT code, with a search for lower electronic states and Bader charges (96 atoms): 1,770 s on 8 vCPUs (AMD EPYC 9755).", "the phases, bands and saddle relaxed again in r²SCAN, in our DFT code, with steps from PET-MAD (96 atoms): 1,582 s on 8 vCPUs (AMD EPYC 9755).", "tighter r²SCAN relaxations of the phases in our DFT code (96 atoms): 279 s on 8 vCPUs (AMD EPYC 9755).", "r²SCAN single points in our DFT code, with a search for lower electronic states (96 atoms): 1,123 s on 8 vCPUs (AMD EPYC 9755).", "the phases, bands and saddle relaxed again in PBEsol, in our DFT code, with steps from PET-MAD (96 atoms): 1,265 s on 8 vCPUs (AMD EPYC 9755).", "tighter PBEsol relaxations of the phases in our DFT code (96 atoms): 237 s on 8 vCPUs (AMD EPYC 9755).", "PBEsol single points in our DFT code, with a search for lower electronic states (96 atoms): 490 s on 8 vCPUs (AMD EPYC 9755).", "the phases, bands and saddle relaxed again in LDA, in our DFT code, with steps from PET-MAD (96 atoms): 2,203 s on 8 vCPUs (AMD EPYC 9755).", "tighter LDA relaxations of the phases in our DFT code (96 atoms): 151 s on 8 vCPUs (AMD EPYC 9755).", "LDA single points in our DFT code, with a search for lower electronic states (96 atoms): 602 s on 8 vCPUs (AMD EPYC 9755).", "HSE06 single points in our DFT code, with a search for lower electronic states (96 atoms): 88 s on one H100.", "r²SCAN+rVV10 single points in our DFT code, with a search for lower electronic states and Berry phases (96 atoms): 2,065 s on 8 vCPUs (AMD EPYC 9755).", "r²SCAN single points in our DFT code, with a search for lower electronic states and Berry phases (96 atoms): 2,490 s on 8 vCPUs (AMD EPYC 9755).", "PBEsol single points in our DFT code, with a search for lower electronic states and Berry phases (96 atoms): 1,150 s on 8 vCPUs (AMD EPYC 9755).", "LDA single points in our DFT code, with a search for lower electronic states and Berry phases (96 atoms): 1,504 s on 8 vCPUs (AMD EPYC 9755)."]}